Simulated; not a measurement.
{"step": "SiN* → N* + Si*", "face": "Ir(211)", "about": "Part of a survey of atoms and small clusters of C, B, Si and P, some with N or O, which a precursor or co-reactant might leave in the thermal atomic layer deposition of Ir on itself. The slab was cut from the crystal at rev-vdW-DF2's lattice (a = 3.859 Å), and is 8.5 Å thick, with its lowest 50% of atoms held. It has (111) terraces three atoms wide, between (100) steps. In rev-vdW-DF2's tests of this slab with Cl, CO and an adatom, a finer k-mesh than the energies' moved an energy of adsorption by up to 0.008 eV (0.4%), a wider cell (where the site was the same) by 0.009 eV (0.5%), and more held layers by 0.02 eV (1.2%), where the percentages are of those energies' mean size.", "method": "Plane-wave PAW DFT in our DFT code. rev-vdW-DF2 made the structures and vibrations, from starts that learned potentials proposed, and r²SCAN+rVV10, optB88-vdW and RPBE are single points on those structures. optB88-vdW is close kin to rev-vdW-DF2, so their agreement shows little, and RPBE has no dispersion, so it binds large fragments too weakly. A star marks what is adsorbed. Each fragment is alone in its cell on a clean face, where a film that grows is crowded and rough. Energies are electronic, with no zero-point energy unless they say so. The slab is Ir72, with its lowest 36 atoms held, in a cell of 1.09 nm² by 22.5 Å, with a dipole correction. Its k-mesh is 2×2 shifted for structures and 3×3 shifted for energies, which are extrapolated from a Gaussian smearing of 0.2 eV. Each energy had a search for lower electronic states. rev-vdW-DF2's also tested for a magnet, and the other methods have spin only where it found one. Wavenumbers are with the slab held still, so by the reduced mass the stretch of a bond to one of its atoms is too low, by up to about half where that atom is much the lighter. Reactants and products are each at their lowest found, and apart, from runs that aren't among those timed here. Atoms count as bonded within 1.22 times the sum of their covalent radii plus 0.1 Å, and hollows of different stacking aren't told apart.", "search": "The learned potential PET-MAD began 18 scans and 40 guesses with the bonds half made, and refined the lowest, which it also tried at 24 other places. Another learned potential climbed from 32 copies of the lowest tops. DFT tried 2 of the lowest paths, and a lower one may exist. Moves between sites and conformers are taken to be faster than the step. One calculator jumped between all these structures, which is the likely cause of any warning on its trajectory's energy.", "known_errors": ["Against 15 barriers of small molecules on Ru, Rh, Ir and NiAl, derived from measurements (three are those of functionals that match molecular beams, one of them RPBE), the mean absolute error was 0.41 eV (46% of the mean size) in rev-vdW-DF2, 0.50 (55%) in r²SCAN+rVV10, 0.35 (39%) in optB88-vdW and 0.16 (18%) in RPBE. On average rev-vdW-DF2 put the 7 from the gas 0.56 eV (77%) too low, the 5 splittings on the surface 0.29 eV (31%) too low and the 3 recombinations 0.28 eV (22%) too high. In rev-vdW-DF2, 29 differences between them of over 0.2 eV (0.87 on average) were 58% off, and 86% had the right sign. So rev-vdW-DF2 missed our pass mark (0.2 eV and 25%, with differences under 50% off and 85% right in sign). RPBE met it. Trends between faces are barely tested. No measured case had a halogen, a precursor or a large ligand, or was on Mo or a silicide.", "No measured case had B, Si, P, a bare cluster or a C–C scission, and the error in an energy of formation grows with each atom.", "A random 162 steps were searched again on PET-MAD alone, about three times as hard and from another seed. In rev-vdW-DF2 its top was over 0.1 eV lower (about 14% of a typical barrier) in 24, and that much higher in 11. Only 10 of the lower ones were converged saddles that lead to the products, and those were at most 0.5 eV lower.", "As a test of the program alone, VASP made r²SCAN+rVV10 single points on the same structures for 1099 steps of smaller fragments without spin. Its barriers differed from our DFT code's by a mean 0.004 eV (0.6% of their mean size), and by at most 0.03."], "outcome": "The top is a saddle that was converged on DFT's forces, with a negative curvature along its mode. DFT relaxations from its two sides gave the structures before and after it. Those could stop at 0.05 eV/Å, so either may be a shelf and no true minimum.", "top_above_the_reactants_eV": {"rev-vdW-DF2": 0.76, "r²SCAN+rVV10": 0.92, "optB88-vdW": 0.76, "RPBE": 0.7, "range": "0.22 eV, 28% of their mean size (0.16 eV without RPBE)"}, "reaction_energy_eV": {"rev-vdW-DF2": -0.59, "r²SCAN+rVV10": -0.61, "optB88-vdW": -0.55, "RPBE": -0.68, "range": "0.13 eV, 21% of their mean size (0.06 eV without RPBE)", "signs": "agree"}, "rates": {"about": "By transition-state theory, at kT/h over the highest in free energy of the top and the two sides, with no tunnelling, diffusion or count of equivalent paths. Where two fragments meet, a constant is per site, and is to be multiplied by both coverages. The adsorbate's atoms vibrate harmonically on a rigid slab, with imaginary modes and those under 50 cm⁻¹ raised to that, which understates the entropy of what is loosely bound.", "°C": [200, 300, 400], "forward": {"rev-vdW-DF2_zero_point_change_to_the_top_eV": -0.03, "rev-vdW-DF2_prefactor_over_the_top_at_300_°C_per_s": "1.1e+13", "log10_rate_constant_per_s": {"rev-vdW-DF2": [5.2, 6.6, 7.6], "r²SCAN+rVV10": [3.6, 5.3, 6.4], "optB88-vdW": [5.3, 6.7, 7.7], "RPBE": [5.9, 7.2, 8.1], "range": [2.3, 1.9, 1.7], "range_without_RPBE": [1.7, 1.4, 1.3]}}, "backward": {"rev-vdW-DF2_zero_point_change_to_the_top_eV": -0.02, "rev-vdW-DF2_prefactor_over_the_top_at_300_°C_per_s": "6.7e+12", "log10_rate_constant_per_s": {"rev-vdW-DF2": [-1.3, 1.2, 2.9], "r²SCAN+rVV10": [-3.2, -0.4, 1.6], "optB88-vdW": [-0.9, 1.5, 3.2], "RPBE": [-1.6, 0.9, 2.7], "range": [2.3, 1.9, 1.6], "range_without_RPBE": [2.3, 1.9, 1.6]}}}, "in_rev-vdW-DF2": {"apart": {"SiN*": "N to 2 Ir; Si to 5 Ir", "N*": "N to 2 Ir", "Si*": "Si to 5 Ir"}, "along_the_path": {"before": {"eV_against_the_top_on_the_structures_mesh": -0.78, "parting_N1–Si2_Å": 1.78, "bonded": "N to 2 Ir; Si to 5 Ir"}, "top": {"eV_against_the_top_on_the_structures_mesh": 0.0, "parting_N1–Si2_Å": 2.94, "bonded": "N to 2 Ir; Si to 5 Ir"}, "after": {"eV_against_the_top_on_the_structures_mesh": -0.74, "parting_N1–Si2_Å": 3.32, "bonded": "N to 3 Ir; Si to 5 Ir"}}, "at_the_top": {"bonds_to_the_slab_Å": {"N1–Ir(s)": [1.87, 1.87], "Si2–Ir(s)": [2.42, 2.42, 2.43, 2.84, 2.84]}, "bader_charge_e": 0.18, "bader_charges_e": {"N1": -0.67, "Si2": 0.85}, "work_function_eV": {"clean": 5.53, "with_it": 5.6}, "d_band_centre_of_the_bonded_atoms_when_clean_eV": -2.1, "largest_move_of_a_slab_atom_Å": 0.16, "wavenumbers_cm-1": "193i 176 192 303 463 606", "structure_Å": "N1 0.00 0.00 1.31; Si2 1.81 2.21 0.61; Ir(s) -0.82 1.22 0.15; Ir(s) 1.36 -0.56 0.15; Ir(s) 0.62 2.98 -1.35; Ir(s) 2.80 1.20 -1.35; Ir(s) 3.13 3.83 -0.62"}}, "run_times": ["a search for a fragment's poses with the learned potential PET-MAD (74 atoms): 145 s on 16 vCPUs (AMD EPYC).", "a search for a step's saddles with the learned potential PET-MAD (74 atoms): 330 s on 16 vCPUs (AMD EPYC).", "rev-vdW-DF2 search for a saddle and its ends in our DFT code, with the learned potential PET-MAD choosing the steps (74 atoms): 708 s on 16 vCPUs (Intel Xeon).", "rev-vdW-DF2 relaxation of a slab in our DFT code (72 atoms): 37 s on 16 vCPUs (AMD EPYC).", "rev-vdW-DF2 single point on a slab in our DFT code, with a search for lower electronic states, 3 runs (72 to 74 atoms): 26 to 293 s each on 16 vCPUs (AMD EPYC).", "r²SCAN+rVV10 single point on a slab in our DFT code, with a search for lower electronic states, 2 runs (72 to 74 atoms): 165 to 287 s each on 16 vCPUs (AMD EPYC, Intel Xeon).", "optB88-vdW single point on a slab in our DFT code, with a search for lower electronic states, 2 runs (72 to 74 atoms): 40 to 166 s each on 16 vCPUs (AMD EPYC, Intel Xeon).", "RPBE single point on a slab in our DFT code, with a search for lower electronic states, 2 runs (72 to 74 atoms): 47 s each on 16 vCPUs (AMD EPYC).", "searches for saddles and their ends with a learned potential, and not DFT (74 atoms): 20 s on one shared H100.", "rev-vdW-DF2 force constants of an adsorbate by finite differences in our DFT code (74 atoms): 343 s on 16 vCPUs (Intel Xeon)."]}